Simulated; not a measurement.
{"formula": "Sc6AgZn5", "space_group": "Cmmm", "property": "plasma frequency and Fermi velocity", "method": {"name": "r²SCAN", "program": "The DFT code and BoltzTraP2 26.3.1", "known_error": "In our tests on 28 metals, its plasma frequencies missed the measured ones by 13% in the median and were mostly too high, most of all in the magnets Fe and FeSn, at 1.7 and 2.6 times the measured."}, "notes": ["BoltzTraP2 interpolated the bands from 2620 irreducible k-points. The sums over the Fermi surface are at 300 K, without spin–orbit coupling. The plasma frequency is Drude's, unscreened. All electrons are taken to have one mean free path λ, which isn't calculated. Correlations that make electrons heavier are left out."], "structure": {"cell": {"a": 4.737, "b": 14.203, "c": 6.683}, "sites": [["Sc", "4k", 0, 0, 0.2542], ["Sc", "8n", 0, 0.3317, 0.2522], ["Ag", "2b", 0.5, 0, 0], ["Zn", "2c", 0.5, 0, 0.5], ["Zn", "4i", 0, 0.1672, 0], ["Zn", "4j", 0, 0.1668, 0.5]], "relaxed_in": "r²SCAN", "starting_structure": "a calculated one from the Alexandria database"}, "values": {"plasma_frequency_eV": 3.91, "rms_fermi_velocity_1e5_m_per_s": 3.89, "resistivity_times_mean_free_path_1e-16_ohm_m2": 13.1, "lowest_plasma_frequency_eV": 3.54, "highest_plasma_frequency_eV": 4.23, "resistivity_times_mean_free_path_along_best_axis_1e-16_ohm_m2": 11.2, "resistivity_times_mean_free_path_along_worst_axis_1e-16_ohm_m2": 16.2}, "ground_state": {"method": "r²SCAN", "program": "dft", "energy_above_hull_meV_per_atom": 3, "magnetic_order": "none"}, "notes_on_the_results": {"notes": ["The plasma frequency is 4.23 eV along a, 3.93 along b and 3.54 along c, with a root mean square of 3.91. On their own k-mesh, these sums have 0.73 states per eV and atom at the Fermi level.", "The resistivity times λ is 11.2 × 10⁻¹⁶ Ω m² along a, 12.9 along b and 16.2 along c, with a harmonic mean of 13.1."]}, "run_times": {"this_property": ["r²SCAN single point with band energies, 10 runs (12 atoms, 192 k-points): from 7 s (bands at 70 k-points) to 42 s (bands at 1,112 k-points) on 16 vCPUs, summing to 4.1 min.", "BoltzTraP2, band interpolation and Boltzmann transport, 5 runs (12 atoms): from 4 s (8 bands, 70 irreducible k-points) to 41 s (9 bands, 2,620 irreducible k-points) on 4 vCPUs (Intel Xeon), summing to 69 s.", "Together these used 70 vCPU-minutes."]}}